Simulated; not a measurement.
{"formula": "Fe2C2N3H3F5", "space_group": "C2/c", "property": "relaxed structure and formation energy", "method": {"name": "r²SCAN", "program": "dft", "known_error": "On oxides and halides in our tests, it missed measured formation enthalpies by 0.07 eV per atom and volumes by 1% on average. Its competing phases and elements may have used any of our builds. Put on one zero, their energies agreed within 0.13 meV per atom in nine of ten, but about one magnetic run in fifty ended in another state."}, "notes": ["A learned potential took the relaxation's first steps, and DFT finished it. No distortion of lower symmetry was looked for, except any that an order of spins or orbitals brings, so the crystal may be unstable against one.", "The hull is built from a list of measured and predicted phases of these elements, in the same method. Most of those were relaxed by a learned potential and then loosely by DFT, which in a few left the potential's cell as it was.", "In our tests the cohesive energies of 22 transition metals missed by 0.4 eV per atom on average, and a compound carries its elements' errors in proportion.", "The states at the Fermi level are averaged over about 0.1 eV.", "The formation energy leaves out zero-point energy, which matters with so much hydrogen, and in our tests those of compounds rich in N–H bonds lay 0.06 to 0.19 eV per atom below their measured enthalpies.", "An organic compound can lie far above the hull and still keep, since its bonds change only over high barriers.", "A label such as Fe1 counts that element's sites, in the structure's order.", "The formation energy is relative to ferromagnetic bcc Fe, graphite, N₂ molecules, H₂ molecules and F₂ molecules.", "Another structure of this formula may hold other molecules, as an isomer does, and then isn't a form of the same compound.", "Without a U, r²SCAN can turn an insulating oxide or halide with moments into a metal.", "r²SCAN can give a metal moments that are too large, or that the real one lacks, and can choose the wrong order."], "values": {"formation_energy_eV_per_atom": -1.214, "energy_above_hull_meV_per_atom": 98, "cohesive_energy_eV_per_atom": 4.57, "band_gap_eV": 0.0, "states_at_fermi_level_per_eV_per_atom": 0.17, "unenhanced_sommerfeld_coefficient_mJ_per_K2_per_mol_of_atoms": 0.4, "density_g_per_cm3": 2.85, "volume_Å3_per_atom": 10.71, "magnetic_order": "antiferromagnetic", "kind_of_order_is_decided_in_this_method": true, "net_moment_μB_per_formula_unit": 0.0, "dimensions_of_bonding": 3, "is_polar": false, "nearest_neighbours_Å": {"N–H": 1.02, "C–H": 1.08, "C–N": 1.31, "H–F": 1.75, "Fe–F": 1.95}, "neighbours": {"Fe1": "6 F (2 at 1.95, 2 at 1.96 and 2 at 2.00 Å) [FeF₆ octahedron]", "Fe2": "4 F (2 at 1.95 and 2 at 2.00 Å) and 2 N at 2.21 Å [FeF₄N₂ octahedron, angles 87 to 93°]", "C": "1 H at 1.08 Å and 2 N at 1.31 and 1.35 Å (N–C–N 110°)", "N1": "1 H at 1.02 Å and 2 C at 1.35 Å (C–N–C 106°)", "N2": "1 C at 1.31 Å, 1 N at 1.38 Å (C–N–N 107°) and 1 Fe at 2.21 Å", "H1": "1 N at 1.02 Å, facing 1 F at 1.75 Å (N–H···F 180°)", "H2": "1 C at 1.08 Å", "F1": "1 H at 1.75 Å (bonded to another atom) and 2 Fe at 2.00 Å (Fe–F–Fe 138°)", "F2 and F3": "2 Fe at 1.95 to 2.00 Å (147 to 148° apart)"}, "shortest_distances_of_other_pairs_Å": {"Fe–Fe": 3.74}, "lowest_mixture_of_other_formulas": [{"formula": "NH4Fe2F6", "space_group": "Pnma", "share_of_atoms": 0.65, "formation_energy_eV_per_atom": -1.825, "structure_is_from": "the Materials Project"}, {"formula": "N2", "space_group": "Pa-3", "share_of_atoms": 0.133, "formation_energy_eV_per_atom": -0.016, "structure_is_from": "the Materials Project"}, {"formula": "C", "share_of_atoms": 0.133}, {"formula": "FeF2", "space_group": "P4_2/mnm", "share_of_atoms": 0.05, "formation_energy_eV_per_atom": -2.369, "structure_is_from": "the Materials Project"}, {"formula": "FeN", "space_group": "F-43m", "share_of_atoms": 0.033, "formation_energy_eV_per_atom": -0.15, "structure_is_from": "the Materials Project"}], "energy_above_that_mixture_meV_per_atom": 98}, "structure": {"cell": {"a": 11.699, "b": 9.462, "c": 7.479, "beta": 129.09}, "sites": [["Fe", "4a", 0, 0, 0], ["Fe", "4c", 0.25, 0.25, 0], ["C", "8f", 0.1177, 0.4552, 0.3818], ["N", "4e", 0, 0.3695, 0.25], ["N", "8f", 0.0755, 0.4122, 0.8345], ["H", "4e", 0, 0.2613, 0.25], ["H", "8f", 0.2294, 0.4193, 0.5071], ["F", "4e", 0, 0.076, 0.25], ["F", "8f", 0.1503, 0.139, 0.7091], ["F", "8f", 0.1522, 0.1386, 0.0878]], "relaxed_in": "r²SCAN", "before_relaxation": {"source": "a measured one from the Crystallography Open Database", "space_group": "Imma", "cell": {"a": 7.49, "b": 9.155, "c": 9.464}, "sites": [["Fe", "4a", 0, 0, 0], ["Fe", "4c", 0.25, 0.25, 0.25], ["C", "8h", 0, 0.1345, 0.709], ["N", "4e", 0, 0.25, 0.6195], ["N", "8h", 0, 0.1758, 0.8345], ["H", "4e", 0, 0.25, 0.5211], ["H", "8h", 0, 0.0303, 0.6693], ["F", "4e", 0, 0.25, 0.3182], ["F", "16j", 0.1963, 0.1039, 0.1133]]}}, "measured": ["Measured at an unlisted temperature, in space group Imma: a = 7.490 Å, b = 9.155 Å and c = 9.464 Å (Dalton Transactions, 2013; COD 7023703). The relaxed volume is 1.0% smaller. The relaxed crystal is less symmetric than the measured one: its cell's shape differs by strains of up to 0.8%, and its atoms are displaced by up to 0.23 Å."], "notes_on_the_results": {"notes": ["The crystal's relaxation began in space group Imma with 30 atoms in the primitive cell, and didn't keep that symmetry.", "Through its 6 F, Fe1 shares corners with 6 Fe (Fe–F–Fe 138 to 148°). Through its 2 N and 4 F, Fe2 shares corners with 4 Fe (Fe–F–Fe 147 to 148°). That count leaves out C.", "Another structure of this formula, a measured one (COD 7023703) in space group Imma, is level with the crystal, and has nearly the same volume.", "Any gap is under 0.05 eV. Its Fermi level lies about 0.3 eV above a gap of about 1.5 eV, with 2 electrons between them for every 30 atoms."]}, "run_times": {"relaxation_and_ground_state": ["The learned potential PET-OMat, first guess at the structure, which DFT may not use (30 atoms): 9 s on 4 vCPUs (Intel Xeon).", "r²SCAN single point (30 atoms, 3×3×3 k-mesh, spin-polarised): 35 s on 4 vCPUs (AMD EPYC).", "r²SCAN single point, 8 runs (spin-polarised): from 25 s (30 atoms, 128 k-points, light settings) to 89 s (60 atoms, 48 k-points, light settings) on 16 vCPUs (AMD EPYC), summing to 8.2 min.", "r²SCAN relaxation (30 atoms, 5×5×5 k-mesh, spin-polarised, 7 steps): 3.4 min on 16 vCPUs (AMD EPYC).", "r²SCAN single point, 15 runs: from 8 s (30 atoms, 96 k-points, light settings) to 2.7 min (60 atoms, 180 k-points, spin-polarised) on 16 vCPUs (AMD EPYC), summing to 12 min.", "r²SCAN relaxation, 5 runs (spin-polarised): from 52 s (30 atoms, 5×5×5 k-mesh, 7 steps) to 3.2 min (60 atoms, 30 k-points, 10 steps) on 16 vCPUs (AMD EPYC), summing to 7.6 min.", "r²SCAN single point with band energies (30 atoms, 360 k-points, bands at 354 k-points, spin-polarised): 2.5 min on 16 vCPUs (AMD EPYC).", "Together these used 8.9 vCPU-hours."]}}